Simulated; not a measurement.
{"formula": "MoO3", "space_group": "Pnma", "property": "lattice thermal conductivity", "of": {"temperature_K": 300}, "method": {"name": "the phonons' Boltzmann equation with three-phonon, four-phonon and isotope scattering, and wave-like tunnelling between branches, on forces from r²SCAN+rVV10", "program": "The DFT code, phono3py 4.13 and FourPhonon 1.3, with our own scripts for the force constants", "known_error": "In our test of r²SCAN+rVV10 near 300 K on 14 crystals of layers or chains, and none of molecules, it was typically a factor of 1.4 from the measured value, and mostly too high."}, "notes": ["The conductivity is a mean over directions, for the perfect lattice as it is at 0 K, whether or not that survives to this temperature.", "The force constants were fitted to the forces in 86 randomly displaced supercells, with Born charges found by perturbation theory with r²SCAN.", "Across weak bonds the value is the least sure: in three layered crystals, other random supercells moved it by 11 to 24%, and the ratio of the best direction to the worst by up to 37%.", "The strongest bonds set the cubic forces' share, which says little of a loosely held atom.", "The carriers' medians are weighted by the heat that each mode carries, and that of the free path needn't be the product of the other two. These medians follow whichever modes still carry the heat, so more scattering can raise them.", "The carriers' speed along a direction is only its part that way, and the figures that name no direction are of the mean.", "Branches are counted from the lowest at each wavevector.", "The phonons' mesh has 507 wavevectors, and a listed mode's share of the heat is that of all its equivalent wavevectors together. The modes nearest Γ also stand for the longer waves that the mesh misses, so their shares, and those of the lowest frequencies, depend on the mesh.", "Tunnelling between branches is in the conductivity, and is left out of the shares of the heat and of the medians. Tunnelling isn't calculated again for any figure in grains, with one isotope or without four-phonon scattering.", "The grains' walls are taken to scatter every phonon.", "Wavevectors q are in the reciprocal axes of the conventional cell.", "The remaining notes are on the crystal's structure and ground state.", "A real form can lie above another if it is made at high pressure or temperature. DFT can also misrank two forms, as r²SCAN puts rutile above anatase, and hcp Co above bcc.", "The gap in r²SCAN+rVV10 is typically 20 to 30% too narrow, by our tests."], "caution": "The crystal's structure or ground state is in some doubt; see the notes after the results.", "structure": {"cell": {"a": 13.766, "b": 3.677, "c": 3.907}, "sites": [["Mo", "4c", 0.105, 0.25, 0.0779], ["O", "4c", 0.0889, 0.25, 0.5205], ["O", "4c", 0.2256, 0.25, 0.0345], ["O", "4c", 0.4338, 0.25, 0.4999]], "relaxed_in": "r²SCAN+rVV10", "starting_structure": "a measured one from the Crystallography Open Database"}, "values": {"conductivity_W_per_m_K": 8.1, "conductivity_by_axis_W_per_m_K": {"a": 2.3, "b": 12, "c": 9.8}, "isotopically_pure_conductivity_W_per_m_K": 8.2, "conductivity_in_100_nm_grains_W_per_m_K": 6.2, "lattice_thermal_diffusivity_mm2_per_s": 3.4, "isochoric_heat_capacity_MJ_per_m3_K": 2.42, "heat_carriers": {"median_free_path_nm": 15, "median_speed_km_per_s": 3.1, "median_lifetime_ps": 5.1, "percent_of_heat_capacity_that_carries_half_the_heat": 3.2}, "heat_carriers_along_the_best_direction": {"median_speed_km_per_s": 2.9, "median_lifetime_ps": 5.1, "percent_of_heat_capacity_that_carries_half_the_heat": 2.0}, "heat_carriers_along_the_worst_direction": {"median_speed_km_per_s": 2.0, "median_lifetime_ps": 25, "percent_of_heat_capacity_that_carries_half_the_heat": 0.13}, "frequency_below_which_heat_is_carried_cm-1": {"50%": 89, "90%": 398}, "percent_of_heat_by_frequency_cm-1": {"0 to 100": 57, "100 to 200": 20, "200 to 300": 7, "300 to 400": 5, "400 to 500": 1, "500 to 600": 1, "600 to 700": 2, "700 to 800": 1, "over 800": 5}, "percent_of_heat_by_branch": {"1": 13, "2": 18, "3": 12, "4": 8, "5": 6, "6": 4, "7 to 48": 38}, "modes_that_carry_the_most_heat": [{"branch": 2, "at": "q = (0, 1/13, 0)", "equivalent_wavevectors": 2, "frequency_cm-1": 27, "speed_km_per_s": 3.8, "lifetime_ps": 120, "percent_of_heat": 3.3}, {"branch": 2, "at": "q = (0, 0, 1/13)", "equivalent_wavevectors": 2, "frequency_cm-1": 25, "speed_km_per_s": 3.6, "lifetime_ps": 150, "percent_of_heat": 3.3}, {"branch": 2, "at": "q = (1/3, 0, 1/13)", "equivalent_wavevectors": 4, "frequency_cm-1": 35, "speed_km_per_s": 3.3, "lifetime_ps": 47, "percent_of_heat": 1.8}, {"branch": 5, "at": "q = (1/3, 1/13, 1/13)", "equivalent_wavevectors": 8, "frequency_cm-1": 67, "speed_km_per_s": 5.2, "lifetime_ps": 8.9, "percent_of_heat": 1.5}, {"branch": 3, "at": "q = (1/3, 1/13, 0)", "equivalent_wavevectors": 4, "frequency_cm-1": 35, "speed_km_per_s": 3.3, "lifetime_ps": 36, "percent_of_heat": 1.4}, {"branch": 4, "at": "q = (0, 1/13, 0)", "equivalent_wavevectors": 2, "frequency_cm-1": 51, "speed_km_per_s": 6.9, "lifetime_ps": 16, "percent_of_heat": 1.4}, {"branch": 3, "at": "q = (1/3, 0, 0)", "equivalent_wavevectors": 2, "frequency_cm-1": 24, "speed_km_per_s": 2.9, "lifetime_ps": 65, "percent_of_heat": 1.3}, {"branch": 4, "at": "q = (0, 1/13, 1/13)", "equivalent_wavevectors": 4, "frequency_cm-1": 61, "speed_km_per_s": 6.0, "lifetime_ps": 11, "percent_of_heat": 1.3}], "heat_capacity_weighted_anharmonic_linewidth_percent_of_frequency": 2.0, "cubic_forces_at_classical_thermal_displacements_percent_of_harmonic": 14, "four_phonon_percent_of_heat_carrying_phonons_scattering": 11, "tunnelling_percent_of_conductivity": 4}, "ground_state": {"method": "r²SCAN+rVV10", "program": "dft", "energy_above_hull_meV_per_atom": 24, "magnetic_order": "none"}, "notes_on_the_results": {"notes": ["The conductivity would be 13% higher without four-phonon scattering, and 2% lower in the relaxation-time approximation.", "Our own correction for the longest sound waves, which phono3py's mesh samples poorly, gives 10% of the conductivity.", "A separate calculation of its harmonic spectrum, by frozen waves, found no imaginary mode at its own wavevectors.", "The remaining notes are on the crystal's structure and ground state.", "The crystal lies 24 meV per atom above another structure of this formula, in space group P2_1/c."]}, "run_times": {"this_property": ["Drawing of randomly displaced supercells: 2 s on 4 vCPUs (Intel Xeon).", "r²SCAN+rVV10 single point, 78 runs: from 20 s (64 atoms, 4 k-points) to 75 s (80 atoms, 10 k-points) on 16 vCPUs, summing to 49 min.", "r²SCAN+rVV10 single point, 12 runs (48 atoms): from 51 s (4 k-points) to 1.8 min (6 k-points) on 4 vCPUs, summing to 17 min.", "r²SCAN DFPT permittivity and Born charges with their ground state (16 atoms, 50 k-points, 144-point k-mesh for the field's response in a reduced basis): 2.3 min on 16 vCPUs (AMD EPYC).", "phono3py and FourPhonon, phonon Boltzmann transport with three-phonon scattering and randomly sampled four-phonon processes, after a fit of force constants to given forces (16 atoms, 507 three-phonon q-points): 4.8 min on 16 vCPUs (AMD EPYC).", "Together these used 16 vCPU-hours."]}}